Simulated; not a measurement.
{"formula": "CuAl2AsSe2", "space_group": "I-4m2", "property": "refractive index and optical absorption", "method": {"name": "r²SCAN by independent particles, moved to HSE06's gap, without excitons, local fields, phonons or spin–orbit coupling", "program": "dft", "known_error": "In our tests on 54 crystals with direct gaps over 1.2 eV, it missed the refractive index measured below the gap by 3% on average, while Abbe numbers were about a quarter too high, and absorption near the edge was often only half the measured."}, "notes": ["The onsets share the error of HSE06's gap. In our tests on 80 compounds of Cu or Ag, HSE06 missed the measured gap by 0.35 eV on average, and was usually too narrow.", "The remaining notes are on the crystal's structure and ground state.", "r²SCAN puts Cu's and Ag's filled d levels too high, so such a compound's gap is typically 0.6 to 1.1 eV too narrow, and can close."], "caution": "Some of these results are doubtful; see the notes after them.", "structure": {"cell": {"a": 3.954, "c": 16.908}, "sites": [["Cu", "2a", 0, 0, 0], ["Al", "4e", 0, 0, 0.3344], ["As", "2c", 0, 0.5, 0.25], ["Se", "4f", 0, 0.5, 0.5819]], "relaxed_in": "r²SCAN", "starting_structure": "a calculated one, made by putting other elements into a structure from the Materials Project or the Crystallography Open Database and relaxing it with the learned potential PET-OMat"}, "values": {"refractive_index_at_long_wavelengths": 2.61, "electronic_permittivity": 6.8, "refractive_index_at_589_nm": 2.81, "refractive_index_at_589_nm_by_polarisation": {"across c": 2.77, "along c": 2.89}, "birefringence_at_long_wavelengths": 0.05, "birefringence_at_589_nm": 0.112, "abbe_number": null, "onset_of_direct_absorption_at_1_per_μm_eV": 1.95, "onset_above_band_gap_eV": 0.12, "onset_of_direct_absorption_at_10_per_μm_eV": 3.38, "direct_absorption_at_589_nm_per_μm": 1.3, "efficiency_of_an_ideal_solar_cell_0.5_μm_thick_by_direct_absorption_percent": 19.9}, "ground_state": {"method": "r²SCAN", "program": "dft", "energy_above_hull_meV_per_atom": 13, "magnetic_order": "none"}, "notes_on_the_results": {"notes": ["Every transition is moved up by 0.68 eV, which makes the least direct gap 1.83 eV, as in HSE06. That is also its band gap.", "The transition across r²SCAN's least direct gap, at Γ, is allowed: its Kane energy 2|p|²/m is 1.6 eV, as a mean over polarisations (2.4 across c and 0.00 along c). That is summed over the 2 transitions within about 0.03 eV of the lowest.", "Some polarisation reaches 1 per μm at 1.88 eV, and at 2.17 eV all of them do, a spread of 0.30 eV. By axis, it is first reached at 1.88 eV across c and 2.17 eV along c.", "Up to 9 eV, the mean ε₂, smoothed, has peaks of 11 at 5.2 eV and 13 at 6.8 eV.", "Light of 589 nm lies above the direct gap, so the index there is the real part of a complex one, which we haven't tested and which can change fast with the wavelength. The mean index rises by 0.0998 from 656 to 486 nm, for an Abbe number of 18.2, which doesn't count, since the crystal absorbs at or near those wavelengths.", "Sunlight (AM1.5G) offers 18.8 mA/cm² above the band gap of 1.83 eV, of which a film 500 nm thick on a mirror, with no reflection at its front, absorbs 14.2. With only the radiative loss of a perfect absorber with that gap, a film's efficiency would be 19.9%."]}, "run_times": {"this_property": ["HSE06 single point with band energies (6 atoms, 147 k-points, bands at 3 k-points): 49 s on 16 vCPUs (AMD EPYC).", "r²SCAN single point with independent-particle optics, 2 runs (6 atoms, 147 k-points): 12 s (1 k-point for the optics, 10 empty bands) and 65 s (26 empty bands) on 4 vCPUs (Intel Xeon).", "Together these used 18 vCPU-minutes."]}}